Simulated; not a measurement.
{"material": "amorphous SiO₂/largely crystalline HfO₂ with an oxide layer of 50% Ge and 50% Y", "family": "dipole layers between amorphous silica and largely crystalline hafnia", "design": {"dopant": "Y", "codopant": "Ge", "share": 50}, "added_cations_1e14_per_cm2": {"Ge": 3.63, "Y": 3.63}, "method": "Learned potentials made this structure. NEP89 quenched the two films, and PET-MAD relaxed them, and then, with every mass set to 25 u, melted the middle of the stack at 5000 K, held it at 3200 K for 4.5 ps, cooled it to 1400 K in 9 ps and then to 100 K, and relaxed it. r²SCAN at 500 eV (PAW, Γ point, dipole correction) then relaxed it for up to 12 steps, towards 0.12 eV/Å. Atoms tagged 0 stayed where the potentials put them, and those tagged 2 moved as one body. The undoped stacks' and crystalline oxides' values were calculated beforehand in the DFT code, with the same PAW files. A threshold shift is the vacuum step of a blank, which is the same stack with a layer of HfO₂, less this stack's.", "check_against_measurements": "This method missed its check: for six elements, differences between mean shifts were 0.32 V off, where 0.25 was allowed and predicting no change gives 0.44. That supports a large change's direction, and not its size. The other quantities are unchecked. No measured shift was compared for Ge. Measured with Y alone, in other stacks: −0.14 V for 0.1 nm of its oxide, and −0.22 V for 0.7 nm (Zheng et al., IEEE Transactions on Electron Devices, 2022).", "limits": "There is no silicon channel, gate metal or fixed charge, and the layer was put at the interface by hand. The potentials have no explicit long-range electrostatics. PET-MAD's energies favour large dipoles more than r²SCAN's do, so it probably exaggerates differences between layers. The slab's free faces can set its gap. The melt's height is fixed by an assumed volume for each oxide, which the added thickness mostly repeats.", "note": "This is one small glass. Its step scatters from glass to glass by 0.6 to 1.2 V, depending on the layer, so only the mean of many is a prediction. A state's shares are as the DFT code divides it among the atoms, and another division would give other shares.", "zero_of_the_shifts": "The blank only adds HfO₂ to HfO₂, which should shift nothing, yet its vacuum step lies 0.26 ± 0.05 V from that of the stack with no layer, for an unknown cause. So the zero of these shifts is unsure by about that much, and those from the blank were mostly more negative than the measured ones. This layer's mean shift is negative from the blank and positive from the stack with no layer, so the calculation doesn't show which way it moves a threshold.", "threshold_shift_of_all_cells_V": {"mean": -0.162, "standard_error": 0.073, "cells": 127, "mean_from_the_stack_with_no_layer": 0.098}, "r2SCAN": {"vacuum_step_hafnia_less_silica_eV": -1.965, "slab_gap_eV": 4.274, "highest_filled_state_shares": {"O": 0.94, "Si": 0.03, "Hf": 0.0, "Y": 0.02, "Ge": 0.0}, "lowest_empty_state_shares": {"O": 0.4, "Si": 0.0, "Hf": 0.6, "Y": 0.0, "Ge": 0.0}, "threshold_shift_V": 0.107, "largest_force_left_eV_per_angstrom": 0.242, "dopants": {"Ge": {"effective_coordination_number": 4.07, "oxygen_bond_angstrom": 1.773, "share_of_its_oxygens_on_Si": 0.27, "share_of_its_oxygens_on_Hf": 0.47}, "Y": {"effective_coordination_number": 5.31, "oxygen_bond_angstrom": 2.259, "share_of_its_oxygens_on_Si": 0.27, "share_of_its_oxygens_on_Hf": 0.47}}, "Si_O_Si_bridges": 44, "oxygens_on_one_Si": 8, "O_O_bonds": 0}, "structure_from_the_learned_potentials": {"cell_angstrom": [10.5, 10.5, 29.0], "elements": "O O Si O Si O O O O O Si Si O O O O O O O Si O O Si O O O O O Si O O O O Si O Si O Si O O Si O O O Si O O O Si O Si Si Si Si Si O O O O O O O O O Si Si Si Si O Si O Si Hf O O O Hf Hf O O O O O O Hf Hf O O O O O O O O O O O O O O O Hf Hf O O Hf Hf O O Hf Hf O O O Hf O O Hf Hf Hf O Hf O O O O O Hf O O Hf Hf O Hf O O O O Hf Hf O O Hf Hf Y Ge O O O Ge O Ge O O Ge O Y Y O O O Y O O O O", "tags": "0001001101111000001110110011010100000101011001001011111111001111100000001122122121212221211112212222221121111222212211221121211222112111121211121111111111111111111111", "positions_angstrom": [[3.497, 2.172, 6.203], [4.709, 10.22, 8.53], [0.591, 2.062, 8.565], [7.304, 2.48, 9.15], [2.102, 1.363, 6.213], [1.678, 7.81, 5.105], [0.393, 2.75, 10.091], [3.528, 3.695, 11.835], [9.574, 1.588, 8.221], [8.736, 0.591, 10.45], [7.099, 4.001, 9.622], [10.179, 4.207, 10.509], [6.017, 4.127, 10.833], [1.025, 2.388, 5.548], [9.637, 4.157, 6.296], [4.038, 8.484, 5.757], [7.383, 0.137, 8.172], [5.687, 0.768, 6.363], [4.318, 8.138, 11.009], [4.677, 4.824, 11.453], [0.141, 5.648, 9.835], [10.448, 8.305, 8.838], [4.685, 1.018, 9.535], [8.572, 4.31, 10.209], [1.365, 6.654, 7.486], [8.922, 6.267, 7.916], [8.574, 7.234, 10.359], [2.269, 7.687, 9.747], [2.509, 8.99, 5.863], [8.972, 9.071, 12.178], [2.26, 10.498, 5.338], [3.428, 1.375, 10.512], [4.19, 7.248, 8.134], [8.236, 1.189, 9.04], [9.948, 6.637, 5.57], [6.011, 10.142, 7.504], [7.526, 5.428, 5.876], [3.808, 7.208, 9.754], [5.747, 3.474, 6.278], [2.436, 9.643, 12.274], [4.978, 2.168, 6.817], [9.771, 6.72, 12.711], [2.184, 1.704, 12.932], [4.911, 2.234, 8.461], [9.001, 5.64, 6.425], [5.209, 9.658, 12.784], [5.216, 6.1, 6.238], [1.629, 1.094, 7.762], [10.458, 5.37, 13.29], [0.963, 3.523, 7.925], [3.818, 8.798, 12.43], [9.664, 6.854, 9.236], [5.896, 0.538, 12.224], [3.456, 2.086, 12.012], [8.562, 7.521, 11.966], [4.066, 5.697, 10.227], [4.822, 5.623, 12.841], [10.232, 0.718, 12.643], [6.573, 4.87, 8.331], [2.074, 9.091, 7.416], [7.145, 7.239, 12.602], [5.875, 0.661, 10.6], [6.593, 10.454, 18.224], [4.879, 1.694, 12.749], [8.859, 0.15, 11.994], [6.244, 4.941, 6.724], [4.938, 7.596, 6.766], [1.471, 7.997, 8.411], [6.199, 8.6, 7.038], [1.042, 6.544, 5.887], [1.518, 5.007, 5.603], [0.704, 3.779, 6.323], [9.817, 9.101, 19.721], [2.751, 5.161, 18.131], [6.382, 6.518, 22.08], [9.882, 3.995, 21.89], [6.135, 3.583, 19.883], [8.132, 5.402, 22.372], [8.128, 9.282, 23.826], [8.21, 10.426, 20.152], [6.382, 3.993, 21.888], [8.135, 5.071, 20.169], [2.882, 6.517, 22.081], [5.432, 1.555, 16.426], [4.631, 5.403, 22.372], [1.13, 0.155, 22.358], [8.135, 6.843, 23.892], [10.09, 2.472, 18.202], [9.881, 1.274, 22.072], [2.485, 10.168, 18.006], [8.191, 7.888, 20.177], [9.432, 7.903, 18.02], [4.619, 5.218, 20.175], [4.629, 9.283, 23.829], [4.632, 6.842, 23.895], [1.18, 5.125, 20.245], [6.379, 9.246, 21.876], [4.63, 4.029, 23.841], [9.882, 6.52, 22.07], [4.63, 1.587, 23.886], [9.882, 9.249, 21.874], [6.382, 7.992, 23.462], [4.598, 6.187, 18.056], [4.654, 9.841, 20.182], [2.882, 9.243, 21.875], [8.191, 6.447, 18.674], [10.02, 3.889, 19.726], [10.049, 5.388, 18.362], [8.194, 7.469, 15.306], [1.131, 5.403, 22.371], [9.882, 7.99, 23.457], [1.132, 4.029, 23.843], [1.131, 1.586, 23.888], [6.72, 5.057, 14.744], [2.882, 7.992, 23.463], [2.881, 1.27, 22.07], [7.754, 5.3, 17.0], [6.294, 3.69, 16.226], [9.882, 2.736, 23.47], [6.381, 2.736, 23.468], [4.513, 2.553, 19.988], [1.197, 1.212, 18.545], [8.13, 4.029, 23.844], [7.785, 2.537, 16.619], [2.88, 3.993, 21.887], [6.238, 7.367, 18.614], [1.285, 2.627, 19.993], [4.63, 0.154, 22.356], [1.127, 6.842, 23.892], [6.381, 1.27, 22.074], [8.391, 1.305, 18.032], [2.935, 3.81, 19.724], [8.131, 1.587, 23.89], [2.793, 9.171, 19.716], [1.099, 10.457, 20.208], [5.625, 4.302, 18.003], [1.038, 7.928, 19.768], [1.13, 9.282, 23.828], [1.234, 6.566, 18.302], [8.131, 0.156, 22.357], [7.81, 2.568, 19.485], [7.996, 10.401, 16.131], [6.537, 9.131, 19.771], [2.881, 2.736, 23.466], [9.763, 8.922, 16.058], [8.26, 5.722, 15.351], [3.318, 7.649, 18.539], [4.508, 6.429, 16.081], [9.577, 4.895, 14.613], [1.314, 0.176, 13.227], [4.187, 3.53, 15.553], [6.269, 10.426, 16.47], [10.049, 10.426, 18.017], [1.222, 7.669, 16.629], [3.662, 2.007, 16.305], [2.746, 2.405, 17.783], [5.933, 7.399, 14.287], [2.886, 9.071, 15.951], [5.27, 9.186, 15.831], [2.944, 0.719, 15.472], [7.44, 0.641, 12.711], [3.388, 5.352, 14.432], [0.951, 9.756, 14.689], [3.703, 7.891, 13.794], [1.435, 5.565, 13.834], [10.399, 4.251, 12.112]]}, "structure_after_r2SCAN": {"cell_angstrom": [10.5, 10.5, 29.0], "elements": "O O Si O Si O O O O O Si Si O O O O O O O Si O O Si O O O O O Si O O O O Si O Si O Si O O Si O O O Si O O O Si O Si Si Si Si Si O O O O O O O O O Si Si Si Si O Si O Si Hf O O O Hf Hf O O O O O O Hf Hf O O O O O O O O O O O O O O O Hf Hf O O Hf Hf O O Hf Hf O O O Hf O O Hf Hf Hf O Hf O O O O O Hf O O Hf Hf O Hf O O O O Hf Hf O O Hf Hf Y Ge O O O Ge O Ge O O Ge O Y Y O O O Y O O O O", "tags": "0001001101111000001110110011010100000101011001001011111111001111100000001122122121212221211112212222221121111222212211221121211222112111121211121111111111111111111111", "positions_angstrom": [[3.497, 2.172, 6.203], [4.709, 10.22, 8.53], [0.591, 2.062, 8.565], [7.305, 2.475, 9.121], [2.102, 1.363, 6.213], [1.678, 7.81, 5.105], [0.418, 2.744, 10.083], [3.575, 3.739, 11.838], [9.574, 1.588, 8.221], [8.761, 0.595, 10.452], [7.128, 3.991, 9.583], [10.199, 4.206, 10.445], [6.05, 4.089, 10.792], [1.025, 2.388, 5.548], [9.637, 4.157, 6.296], [4.038, 8.484, 5.757], [7.383, 0.137, 8.172], [5.687, 0.768, 6.363], [4.391, 8.227, 10.878], [4.742, 4.83, 11.374], [0.166, 5.657, 9.804], [10.448, 8.305, 8.838], [4.691, 1.023, 9.516], [8.601, 4.315, 10.132], [1.365, 6.654, 7.486], [8.922, 6.267, 7.916], [8.61, 7.286, 10.31], [2.266, 7.67, 9.75], [2.509, 8.99, 5.863], [8.87, 9.11, 12.239], [2.26, 10.498, 5.338], [3.429, 1.428, 10.457], [4.19, 7.248, 8.134], [8.236, 1.189, 9.04], [9.948, 6.637, 5.57], [6.011, 10.142, 7.504], [7.526, 5.428, 5.876], [3.816, 7.229, 9.726], [5.747, 3.474, 6.278], [2.57, 9.804, 12.177], [4.978, 2.168, 6.817], [9.754, 6.784, 12.695], [2.134, 1.836, 12.822], [4.911, 2.234, 8.461], [9.001, 5.64, 6.425], [5.309, 9.668, 12.715], [5.216, 6.1, 6.238], [1.629, 1.094, 7.762], [10.568, 5.446, 13.123], [0.963, 3.523, 7.925], [3.893, 8.872, 12.296], [9.686, 6.857, 9.209], [5.94, 0.58, 12.184], [3.455, 2.116, 11.949], [8.549, 7.555, 11.898], [4.092, 5.721, 10.202], [4.92, 5.606, 12.759], [10.293, 0.7, 12.661], [6.573, 4.87, 8.331], [2.074, 9.091, 7.416], [7.118, 7.148, 12.395], [5.892, 0.692, 10.568], [6.584, 10.231, 17.805], [4.862, 1.687, 12.699], [8.896, 0.201, 12.014], [6.244, 4.941, 6.724], [4.938, 7.596, 6.766], [1.471, 7.997, 8.411], [6.199, 8.6, 7.038], [1.042, 6.544, 5.887], [1.518, 5.007, 5.603], [0.704, 3.779, 6.323], [9.952, 8.695, 19.182], [2.855, 4.77, 17.598], [6.493, 6.133, 21.525], [9.993, 3.61, 21.335], [6.246, 3.184, 19.333], [8.243, 5.017, 21.817], [8.239, 8.897, 23.271], [8.333, 10.064, 19.575], [6.493, 3.608, 21.333], [8.21, 4.73, 19.642], [2.993, 6.132, 21.527], [5.395, 1.165, 15.79], [4.742, 5.018, 21.817], [1.241, -0.23, 21.803], [8.246, 6.458, 23.337], [10.165, 2.062, 17.642], [9.992, 0.889, 21.517], [2.593, 9.816, 17.494], [8.298, 7.536, 19.636], [9.622, 7.453, 17.523], [4.74, 4.833, 19.647], [4.74, 8.898, 23.275], [4.743, 6.457, 23.34], [1.294, 4.739, 19.695], [6.49, 8.861, 21.322], [4.741, 3.644, 23.286], [9.993, 6.135, 21.515], [4.741, 1.202, 23.332], [9.993, 8.864, 21.32], [6.494, 7.607, 22.908], [4.717, 5.789, 17.604], [4.752, 9.455, 19.659], [2.993, 8.858, 21.321], [8.286, 6.084, 18.155], [10.056, 3.459, 19.172], [10.108, 4.956, 17.837], [8.031, 7.066, 15.08], [1.242, 5.018, 21.816], [9.993, 7.605, 22.902], [1.243, 3.644, 23.288], [1.242, 1.201, 23.334], [7.048, 4.37, 14.188], [2.993, 7.607, 22.908], [2.992, 0.884, 21.516], [7.698, 4.862, 16.59], [6.32, 3.263, 15.708], [9.993, 2.351, 22.915], [6.492, 2.35, 22.913], [4.627, 2.167, 19.49], [1.27, 0.826, 18.006], [8.241, 3.644, 23.29], [7.691, 2.055, 16.291], [2.991, 3.608, 21.332], [6.325, 7.015, 18.128], [1.364, 2.242, 19.441], [4.741, -0.232, 21.801], [1.238, 6.456, 23.337], [6.492, 0.885, 21.519], [8.48, 0.867, 17.641], [3.025, 3.406, 19.177], [8.242, 1.202, 23.336], [2.9, 8.781, 19.175], [1.2, 10.077, 19.666], [5.614, 3.85, 17.497], [1.159, 7.543, 19.262], [1.241, 8.896, 23.274], [1.308, 6.141, 17.814], [8.242, -0.229, 21.802], [8.037, 2.24, 19.085], [8.001, 9.948, 15.716], [6.622, 8.766, 19.234], [2.992, 2.35, 22.911], [9.751, 8.5, 15.54], [8.282, 5.332, 14.978], [3.42, 7.256, 18.026], [4.724, 5.976, 15.633], [9.909, 4.947, 14.554], [1.437, 0.217, 13.254], [4.179, 3.192, 15.069], [6.285, 10.116, 16.059], [10.138, 10.005, 17.495], [1.353, 7.195, 16.128], [3.649, 1.655, 15.726], [2.808, 2.017, 17.242], [5.894, 7.244, 14.066], [2.845, 8.69, 15.528], [5.221, 8.853, 15.616], [2.795, 0.424, 14.887], [7.471, 0.765, 12.689], [3.365, 5.032, 14.125], [0.9, 9.471, 14.431], [3.712, 7.874, 13.559], [1.587, 5.733, 13.383], [10.364, 4.274, 12.042]]}, "run_times": ["melt and quench of 2 cells with the learned potential PET-MAD, 64 runs (166 atoms): 2,985 to 5,822 s each on 4 vCPUs (AMD EPYC, Intel Xeon).", "r²SCAN relaxation, 128 runs (166 atoms): 103 to 894 s each on 16 vCPUs (AMD EPYC, Intel Xeon).", "HSE06 single point, 4 runs (166 atoms): 470 to 863 s each on 16 vCPUs (AMD EPYC, Intel Xeon)."]}